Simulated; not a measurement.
{"formula": "AlSb", "space_group": "F-43m", "property": "point defect", "of": {"defect": "interstitial H"}, "method": {"name": "r²SCAN+rVV10 supercell at one k-point, searched from several starting structures in PBEsol, corrected for its size, and set against HSE06's band edges, with the energies of the states that are stable or nearly so from a larger supercell of 128 atoms", "program": "VASP 6.6.1, with our DFT code for the band edges and the permittivity, and pydefect 0.10.1 for the correction", "known_error": "Hydrogen's levels were 0.07 eV from measured ones on average in eight semiconductors; formation energies were 0.5 eV off for Schottky and Frenkel pairs, nearly all in halides, and a like calculation of neutral oxygen vacancies was 0.8 eV off; those tests had no larger supercell."}, "notes": ["Charges from +1 to −1 were calculated, in a supercell of 54 atoms whose images lie 13.1 Å apart. There, at one mean-value k-point, away from Γ, VASP relaxed eleven defect structures with PBEsol, and then, with r²SCAN+rVV10, the best at each charge that the defect held. A relaxation stops, often at its first step in the second functional, once it is predicted to gain under 4 meV more in the first or 8 meV in the second, and that gain is counted. One that runs out of steps may have up to 50 meV left. The size correction (after Kumagai and Oba) uses a static permittivity of 11.4.", "H₂ is taken as no richer than at 1000 K and 1 bar, and all else is at 0 K.", "Only the nearest neighbours are listed, so longer bonds may be left out.", "The remaining notes are on the crystal's structure and ground state.", "The gap in r²SCAN+rVV10 is typically 20 to 30% too narrow, by our tests.", "With spin–orbit coupling a gap in r²SCAN+rVV10 is usually too narrow, so it needn't be nearer the real one than the gap without."], "structure": {"cell": {"a": 6.158}, "sites": [["Al", "4a", 0, 0, 0], ["Sb", "4c", 0.25, 0.25, 0.25]], "relaxed_in": "r²SCAN+rVV10", "starting_structure": "a measured one from the Crystallography Open Database"}, "values": {"host_band_gap_eV": 1.76, "stable_charges": [1, -1], "transition_levels": [{"charges": "+1/-1", "above_valence_band_eV": 0.6, "below_conduction_band_eV": 1.16}], "formation_energy_with_fermi_level_at_valence_band_top_eV": {"+1": 1.33, "0": 2.4, "-1": 2.53}, "formation_energy_with_fermi_level_in_mid_gap_eV": 1.65, "growth_for_these_energies": {"favours_the_defect": "most", "chemical_potentials_from_elements_at_0_K_eV": {"H": -0.71}, "in_equilibrium_with": ["H₂ gas at 1000 K and 1 bar"]}, "capture_of_a_carrier": {"charge_before": 0, "captures": "hole", "zero_phonon_line_eV": 1.07, "relaxation_energy_eV": 0.35, "mean_phonon_energy_meV": 145, "huang_rhys_factor": null, "classical_barrier_to_nonradiative_capture_eV": 0.38, "emission_peak_if_radiative_eV": 0.72, "emission_width_at_300_K_eV": 0.53}}, "ground_state": {"method": "r²SCAN+rVV10", "program": "our DFT code", "energy_above_hull_meV_per_atom": 0, "magnetic_order": "none"}, "notes_on_the_results": {"notes": ["Aligned by the mean electrostatic potential, HSE06's valence-band top lies 0.21 eV below r²SCAN+rVV10's, and its conduction-band bottom 0.13 eV above r²SCAN+rVV10's, whose gap is 1.42 eV with the supercell's settings. These values leave out spin–orbit coupling, which narrows the ground state's gap by 0.21 eV. Unless it is said below, a deep level stays put while those edges move, so its depth changes by that edge's shift.", "With r²SCAN+rVV10, VASP also relaxed the states that are stable or nearly so in a larger supercell, of 128 atoms whose images lie 17.4 Å apart, and corrected them likewise. That changed their energies by +0.01 eV at +1, +0.01 eV at 0 and −0.01 eV at −1. The results include those changes, while the structures, the relaxation that follows a capture and any other state's energy are the first cell's. Counting from the valence-band top, the first cell alone gave (+1/−1) at 0.61 eV.", "The level (+1/−1) takes more than one electron at once (negative U), and there the charge 0 lies 0.47 eV higher.", "At a charge of +1, it has 1 Al at 1.75 Å and 1 Sb at 1.76 Å. At a charge of −1, it has 2 Al at 1.78 to 1.85 Å, and 2 Al atoms have moved 0.6 to 0.7 Å towards it.", "At a charge of 0 the defect can capture a hole from the valence-band top, which frees 1.07 eV. The atoms then move, by 4.2 amu^½ Å in mass-weighted distance, and give 0.35 eV to phonons, so the emission peaks at 0.72 eV. Of that relaxation, 0.03 eV is the correction for the cell's size, mostly for the ions' polarisation beyond it. The motion and its forces are only those within the cell. By the forces that set off that motion, the phonons' mean energy is 145 meV, and so the Huang–Rhys factor is 2.4. That makes the band 0.53 eV wide at half its height in the cold, and 0.53 eV at 300 K. The two states' parabolas cross 0.38 eV up, which is the classical barrier to capture without light. Any error in HSE06's gap passes into these energies. This capture is at the level (+1/0), 1.07 eV above the valence-band top and 0.70 eV below the conduction-band bottom. That isn't among the levels above, since the state at a charge of 0 misses being stable by 0.47 eV where it comes nearest. In that state, with one unpaired electron and 53% of the atoms' spin on one Sb, it has 1 Al at 1.60 Å. Stiff modes rule the phonons' mean energy, and far softer ones the atoms' motion, so that Huang–Rhys factor can't be trusted. In our tests in GaN, this method's emission peaks were 0.15 to 0.9 eV too low."]}, "run_times": {"this_property": ["Our DFT code, r²SCAN single point, 2 runs (2 atoms): 2 s (6×6×6 k-mesh) and 2 s (9×9×9 k-mesh) on 4 vCPUs (AMD EPYC).", "Our DFT code, r²SCAN single point with band energies, 3 runs (2 atoms): from 2 s (6×6×6 k-mesh, bands at 46 k-points) to 3 s (6×6×6 k-mesh, bands at 19 k-points) on 4 vCPUs (AMD EPYC), summing to 7 s.", "Our DFT code, HSE06 single point with band energies (2 atoms, 6×6×6 k-mesh, bands at 3 k-points): 6 s on 16 vCPUs (AMD EPYC).", "Our DFT code, r²SCAN DFPT Γ-point phonons, permittivity and Born charges with their ground state (2 atoms, 6×6×6 k-mesh, 11×11×11 k-mesh for the density and further k-points of its own for the field's response): 11 s on 4 vCPUs (AMD EPYC).", "pydefect, finite-size charge corrections, 15 runs: 2 to 4 s each on 4 vCPUs, summing to 33 s.", "Its runs, timed or not, include those on the perfect crystal, and any on an element, but not those behind its hull of competing phases."]}}